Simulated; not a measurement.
{"formula": "InAlN2", "space_group": "I-42d", "property": "relaxed structure and formation energy", "method": {"name": "r²SCAN", "program": "dft", "known_error": "On compounds other than oxides and halides in our tests, it missed measured formation enthalpies by 0.06 eV per atom and volumes by 1.6% on average. Its competing phases and elements may have used one too. Put on one zero, their energies agreed within 0.13 meV per atom in nine of ten, but about one magnetic run in fifty ended in another state."}, "notes": ["A learned potential took the relaxation's first steps, and DFT finished it. No distortion of lower symmetry was looked for, except any that an order of spins or orbitals brings, so the crystal may be unstable against one.", "The hull is built from a list of measured and predicted phases of these elements, in the same method. Most of those were relaxed by a learned potential and then loosely by DFT, which in a few left the potential's cell as it was.", "The formation energy is relative to tetragonal In, fcc Al and N₂ molecules.", "The relaxed crystal is itself among the listed phases, one from the Materials Project.", "The gap in r²SCAN is typically 20 to 30% too narrow, by our tests."], "values": {"formation_energy_eV_per_atom": -0.83, "energy_above_hull_meV_per_atom": 35, "cohesive_energy_eV_per_atom": 4.72, "band_gap_eV": 1.81, "gap_is_direct": true, "least_direct_gap_eV": 1.81, "density_g_per_cm3": 5.54, "volume_Å3_per_atom": 12.72, "magnetic_order": "none", "dimensions_of_bonding": 3, "is_polar": false, "nearest_neighbours_Å": {"Al–N": 1.9, "In–N": 2.16}, "neighbours": {"In": "4 N at 2.16 Å [InN₄ tetrahedron, angles 106 to 116°]", "Al": "4 N at 1.90 Å [AlN₄ tetrahedron]", "N": "2 Al at 1.90 Å (120° apart) and 2 In at 2.16 Å"}, "shortest_distances_of_other_pairs_Å": {"In–In": 3.29, "In–Al": 3.29, "Al–Al": 3.29}, "lowest_mixture_of_other_formulas": [{"formula": "AlN", "space_group": "P6_3mc", "share_of_atoms": 0.5, "formation_energy_eV_per_atom": -1.631, "structure_is_from": "the Materials Project"}, {"formula": "InN", "space_group": "P6_3mc", "share_of_atoms": 0.5, "formation_energy_eV_per_atom": -0.1, "structure_is_from": "the Materials Project"}], "energy_above_that_mixture_meV_per_atom": 35}, "measured": ["Measured on Al0.5In0.5N (alloy, wurtzite, P63mc): optical gap 2.56 eV (film, sputtered on sapphire, degenerate n-type 10^20-10^21 cm-3, Burstein-Moss shifted)."], "structure": {"cell": {"a": 4.707, "c": 9.184}, "sites": [["In", "4a", 0, 0, 0], ["Al", "4b", 0, 0, 0.5], ["N", "8d", 0.2985, 0.25, 0.125]], "relaxed_in": "r²SCAN", "before_relaxation": {"source": "a calculated one from the Alexandria database", "space_group": "I-42d", "cell": {"a": 4.749, "c": 9.259}, "sites": [["In", "4a", 0, 0, 0], ["Al", "4b", 0, 0, 0.5], ["N", "8d", 0.2993, 0.25, 0.125]]}}, "notes_on_the_results": {"notes": ["Through its 4 N, In shares corners with 4 In (In–N–In 99°) and 8 Al. Through its 4 N, Al shares corners with 8 In and 4 Al (Al–N–Al 120°).", "Another structure of this formula, one from the Materials Project in space group Pna2_1, lies 22 meV per atom below the crystal. That structure has a formation energy of −0.852 eV per atom and 12.7 Å³ per atom, and is listed with 16 atoms in its primitive cell. On its own mesh of k-points, that structure's gap is 2.0 eV in r²SCAN.", "No moments survive from a start with parallel spins.", "The band gap is direct, at Γ."]}, "run_times": {"relaxation_and_ground_state": ["The learned potential PET-MAD, first guess at the structure, which DFT may not use (8 atoms): 11 s on 4 vCPUs (Intel Xeon).", "r²SCAN single point, 2 runs (8 atoms): 8 s (400 k-points) and 9 s (5×5×5 k-mesh, spin-polarised) on 4 vCPUs (AMD EPYC).", "r²SCAN relaxation (8 atoms, 5×5×5 k-mesh, 5 steps): 7 s on 4 vCPUs (AMD EPYC).", "r²SCAN single point with band energies, 2 runs (8 atoms, 5×5×5 k-mesh): 4 s (bands at 3 k-points) and 7 s (bands at 70 k-points) on 4 vCPUs (AMD EPYC).", "Together these used 3.1 vCPU-minutes."]}}